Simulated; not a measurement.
{"formula": "SrCa2Au", "space_group": "Pnma", "property": "electric field gradients and quadrupole couplings", "method": {"name": "r²SCAN", "program": "dft", "known_error": "These runs use the DFT code's usual PAW data, as the ground state did."}, "notes": ["The gradients are for atoms at rest. Vzz is the tensor's principal value of largest size. A coupling is the size of eQVzz/h, for the isotope's tabulated quadrupole moment Q (Stone, IAEA, INDC(NDS)-0833, 2021).", "Spin–orbit coupling is left out, which can move the gradients at and beside Au. In our tests it moved some heavy elements' by next to nothing, and Bi's in Bi₂Se₃ by over half.", "The gradients are those of the magnetic state, whose order, uneven filling of the orbitals or slight distortion can give a site a gradient or an asymmetry that the structure's symmetry forbids. Where it makes a site's atoms differ, the largest is given. An NQR line leaves out the hyperfine field of that order, which would split it."], "caution": "Some of these results are doubtful; see the notes after them.", "structure": {"cell": {"a": 8.056, "b": 10.205, "c": 6.848}, "sites": [["Sr", "4c", 0.0353, 0.25, 0.1362], ["Ca", "8d", 0.1701, 0.0668, 0.6591], ["Au", "4c", 0.3809, 0.25, 0.925]], "relaxed_in": "r²SCAN", "starting_structure": "a calculated one from the Alexandria database"}, "values": {"sites": {"Sr": {"Vzz_1e21_V_per_m2": -4.44, "asymmetry": 0.85, "isotope": "87Sr", "quadrupole_coupling_size_MHz": 32.8, "highest_NQR_line_MHz": 5.12}, "Ca": {"Vzz_1e21_V_per_m2": 1.98, "asymmetry": 0.47, "isotope": "43Ca", "quadrupole_coupling_size_MHz": 1.95, "highest_NQR_line_MHz": 0.408}, "Au": {"Vzz_1e21_V_per_m2": 15.7, "asymmetry": 0.68, "Vzz_axis": "along a", "isotope": "197Au", "quadrupole_coupling_size_MHz": 208, "highest_NQR_line_MHz": 112}}}, "ground_state": {"method": "r²SCAN", "program": "dft", "energy_above_hull_meV_per_atom": null, "magnetic_order": "ferromagnetic"}, "notes_on_the_results": {"notes": ["The gradient at Au is less sure than the known error says. Those of linear gold(I) were 11 to 38% too small, and those of square-planar gold(III) up to 1.9 mm/s off, most of all where the measured one is near zero.", "At Sr and Ca, a coarser mesh of k-points may change the gradient by up to a quarter, or by 0.04 × 10²¹ V/m² where it is small.", "Where the asymmetry is near 1, Vzz's sign and axis say little.", "The remaining notes are on the crystal's structure and ground state.", "DFT often gives a metal weak moments that the real one lacks, so this one's may not be real.", "We don't give the energy above the hull and the band gap with spin–orbit coupling, which are in doubt."]}, "run_times": {"this_property": ["r²SCAN single point with electric field gradients (16 atoms, 336 k-points, spin-polarised): 2.4 min on 16 vCPUs (Intel Xeon).", "r²SCAN single point with electric field gradients on a coarser k-mesh as a check (16 atoms, 160 k-points, spin-polarised): 3.1 min on 16 vCPUs (Intel Xeon).", "Together these used 89 vCPU-minutes."]}}